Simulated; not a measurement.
{"formula": "K2CoO2", "space_group": "P2_1/c", "property": "a calculation that gave no result", "of": {"calculation": "magnetocrystalline anisotropy", "settings": {"functional": "r2SCAN", "self-consistent": false}}, "method": {"name": "magnetocrystalline anisotropy, for the crystal as relaxed in r²SCAN+U (U = 2.3 eV on Co)", "program": "dft"}, "notes": ["The remaining notes are on the crystal's structure and ground state.", "In our tests on oxides, the gap in r²SCAN with a U missed measured ones by 0.5 eV on average, and was about as often too wide as too narrow.", "r²SCAN+U can choose the wrong magnetic order, or give one to a crystal that really has none."], "caution": "The crystal's structure or ground state is in some doubt; see the notes after the results.", "structure": {"cell": {"a": 6.532, "b": 9.474, "c": 6.896, "beta": 116.74}, "sites": [["K", "4e", 0.2172, 0.0851, 0.3968], ["K", "4e", 0.2508, 0.7375, 0.6392], ["Co", "4e", 0.3025, 0.0677, 0.9045], ["O", "4e", 0.0447, 0.1518, 0.7253], ["O", "4e", 0.4885, 0.0175, 0.1962]], "relaxed_in": "r²SCAN+U (U = 2.3 eV on Co)", "starting_structure": "a calculated one from the Materials Project"}, "ground_state": {"method": "r²SCAN+U", "program": "dft", "energy_above_hull_meV_per_atom": 7, "magnetic_order": "antiferromagnetic"}, "notes_on_the_results": {"notes": ["The anisotropy is not settled, since the spins' response to spin–orbit coupling comes out unstable. An unstable response may be the method's fault, or the calculated collinear order may be no minimum.", "The remaining notes are on the crystal's structure and ground state.", "The lowest calculated mixture of competing phases rests on the fitted energy of Co, with which that metal's compounds are usually off by 0.1 eV for each of its atoms, and seldom by over 0.3. Alloys and other metal-rich compounds of Co are left out in r²SCAN+U, and one of them might lower the mixture."]}, "run_times": {"this_calculation": ["r²SCAN single point with force-theorem magnetic anisotropy, stopped by an error, 3 runs (20 atoms, 24 k-points, spin-polarised): 67 s to 1.8 min each on 16 vCPUs (AMD EPYC), summing to 4.1 min."]}}